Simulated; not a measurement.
{"formula": "CuNi3S8", "space_group": "R-3", "property": "Bader charges", "method": {"name": "r²SCAN, with Bader's analysis of the density", "program": "our DFT code", "known_error": "In our tests on over 100 crystals, our DFT code's and VASP's mean charges of an element differed by 0.01 e in the median, and by about 0.3 e at most, in perchlorates, where our DFT code's match a calculation with all the electrons."}, "notes": ["A Bader charge is not an oxidation state: in a salt it's usually smaller, and in an alloy it also counts how the atoms share the space.", "Our own script averages the atoms' charges, and gives any maximum of the density on a bond between two like atoms of a non-metal or metalloid to those atoms.", "Electrons between the atoms, as in an electride, count as an atom's unless the density has a maximum there.", "The remaining notes are on the crystal's structure and ground state.", "Without a U, r²SCAN can turn an insulating sulfide or selenide with moments into a metal, as r²SCAN did GaV₄S₈ in our tests, though most such metals had no gap in HSE06 either.", "r²SCAN can give a metal moments that are too large, or that the real one lacks, and can choose the wrong order."], "caution": "The crystal's structure or ground state is in some doubt; see the notes after the results.", "structure": {"cell": {"a": 8.074, "c": 9.856}, "sites": [["Cu", "3a", 0, 0, 0], ["Ni", "9e", 0.5, 0, 0], ["S", "6c", 0, 0, 0.3946], ["S", "18f", 0.027, 0.2665, 0.8664]], "relaxed_in": "r²SCAN", "starting_structure": "a calculated one from the Materials Project"}, "values": {"mean_charges_e": {"Cu": 0.67, "Ni": 0.8, "S": -0.38}, "mean_basin_volumes_Å3": {"Cu": 10.8, "Ni": 10.3, "S": 18.0}}, "ground_state": {"method": "r²SCAN", "program": "our DFT code", "energy_above_hull_meV_per_atom": 5, "magnetic_order": "ferrimagnetic", "kind_of_order_is_decided_in_this_method": false}, "notes_on_the_results": {"notes": ["The remaining notes are on the crystal's structure and ground state.", "The magnetic order is undecided, since most of the net moment is that of Ni spins, alone or in chains or layers, on which the other spins' couplings largely cancel, and no order was obtained that differs only in that these alternate.", "A non-collinear magnetic order, of which none was calculated, is likely to be lower.", "In its magnetic order, a distortion strains the crystal by up to 0.3%, which is averaged out in the structure that is given."]}, "run_times": {"this_property": ["Our DFT code, r²SCAN single point with Bader charges (12 atoms, 432 k-points, spin-polarised): 83 s on 16 vCPUs (AMD EPYC)."]}}